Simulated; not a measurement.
{"formula": "Na2LiCaCl5", "space_group": "Cmc2_1", "property": "relaxed structure and formation energy", "method": {"name": "r²SCAN+rVV10", "program": "dft"}, "notes": ["The hull is built from a list of measured and predicted phases of these elements, in the same method. Most of those were relaxed by a learned potential and then loosely by DFT, which in a few left the potential's cell as it was.", "A label such as Na1 counts that element's sites, in the structure's order.", "The formation energy is relative to bcc Na, bcc Li, fcc Ca and Cl₂ molecules.", "Our list of phases has no other structure of this formula, so none was compared.", "The gap of a halide in r²SCAN+rVV10 is typically 25 to 35% too narrow, by our tests."], "caution": "Some of these results are doubtful; see the notes after them.", "values": {"formation_energy_eV_per_atom": -2.313, "energy_above_hull_meV_per_atom": 49, "cohesive_energy_eV_per_atom": 3.72, "band_gap_eV": 5.73, "gap_is_direct": true, "least_direct_gap_eV": 5.73, "density_g_per_cm3": 2.16, "volume_Å3_per_atom": 23.1, "magnetic_order": "none", "dimensions_of_bonding": 3, "is_polar": true, "nearest_neighbours_Å": {"Li–Cl": 2.28, "Ca–Cl": 2.67, "Na–Cl": 2.77}, "neighbours": {"Na1": "6 Cl (5 at 2.77 to 2.88 and 1 at 3.23 Å)", "Na2": "7 Cl at 2.90 to 3.17 Å", "Li": "5 Cl (4 at 2.28 to 2.49 and 1 at 3.10 Å) [distorted LiCl₅ trigonal bipyramid]", "Ca": "6 Cl at 2.67 to 2.72 Å [CaCl₆ octahedron, angles 84 to 94°]", "Cl1": "2 Li at 2.34 Å (115° apart), 1 Ca at 2.68 Å and 1 Na at 2.77 Å", "Cl2": "1 Li at 2.49 Å, 2 Ca at 2.71 Å and 1 Na at 3.01 Å", "Cl3": "2 Ca at 2.72 Å (93° apart) and 3 Na (2 at 3.17 and 1 at 3.23 Å)", "Cl4": "1 Ca at 2.67 Å, 4 Na (2 at 2.88 and 2 at 2.98 Å) and 1 Li at 3.10 Å", "Cl5": "1 Li at 2.28 Å and 4 Na (2 at 2.81 and 2 at 2.90 Å)"}, "shortest_distances_of_other_pairs_Å": {"Li–Ca": 3.59, "Na–Li": 3.77, "Na–Na": 3.95, "Li–Li": 3.95, "Ca–Ca": 3.95}, "lowest_mixture_of_other_formulas": [{"formula": "NaCl", "space_group": "Fm-3m", "share_of_atoms": 0.444, "formation_energy_eV_per_atom": -2.147, "structure_is_from": "the Materials Project"}, {"formula": "CaCl2", "space_group": "Pbca", "share_of_atoms": 0.333, "formation_energy_eV_per_atom": -2.808, "structure_is_by_analogy": true}, {"formula": "LiCl", "space_group": "Fm-3m", "share_of_atoms": 0.222, "formation_energy_eV_per_atom": -2.126, "structure_is_from": "the Materials Project"}], "energy_above_that_mixture_meV_per_atom": 49}, "structure": {"cell": {"a": 3.946, "b": 16.55, "c": 12.736}, "sites": [["Na", "4a", 0, 0.0816, 0], ["Na", "4a", 0, 0.1242, 0.3297], ["Li", "4a", 0, 0.4468, 0.2268], ["Ca", "4a", 0, 0.2154, 0.6221], ["Cl", "4a", 0, 0.0534, 0.6284], ["Cl", "4a", 0, 0.2993, 0.267], ["Cl", "4a", 0, 0.2761, 0.9755], ["Cl", "4a", 0, 0.3746, 0.6542], ["Cl", "4a", 0, 0.4958, 0.8897]], "relaxed_in": "r²SCAN+rVV10", "before_relaxation": {"source": "a calculated one from the Alexandria database", "space_group": "Cmc2_1", "cell": {"a": 4.012, "b": 17.375, "c": 13.156}, "sites": [["Na", "4a", 0, 0.0561, 0], ["Na", "4a", 0, 0.1147, 0.2987], ["Li", "4a", 0, 0.4232, 0.2285], ["Ca", "4a", 0, 0.2223, 0.5999], ["Cl", "4a", 0, 0.0655, 0.6329], ["Cl", "4a", 0, 0.2832, 0.2442], ["Cl", "4a", 0, 0.287, 0.9607], ["Cl", "4a", 0, 0.3774, 0.6271], ["Cl", "4a", 0, 0.4977, 0.8709]]}}, "notes_on_the_results": {"notes": ["DFT reaches this structure both by itself and after a learned potential has taken the relaxation's first steps. No distortion of lower symmetry was looked for, except any that an order of spins or orbitals brings, so the crystal may be unstable against one.", "The crystal's relaxation moved far from the starting structure.", "Through its 6 Cl, Na1 shares edges with 4 Na, 2 Li and 2 Ca, and corners with 6 Na (Na–Cl–Na 125 to 165°), 2 Li and 1 Ca. Through its 7 Cl, Na2 shares faces with 2 Na, edges with 2 Na, 2 Li and 3 Ca, and corners with 6 Na, 1 Li and 2 Ca. Through its 5 Cl, Li shares edges with 4 Na and 2 Ca, and corners with 3 Na, 2 Li (Li–Cl–Li 115°) and 1 Ca. Through its 6 Cl, Ca shares edges with 5 Na, 2 Li and 2 Ca, and corners with 3 Na and 1 Li.", "The CaCl₂ in the mixture lies 10 meV per atom below a measured form, which is in space group Pnnm (COD 1011280).", "No moments survive from a start with parallel spins.", "The band gap is direct, at Γ."], "on_the_method": {"known_error": "On compounds with a large volume per atom in our tests, it missed measured formation enthalpies by 0.06 eV per atom and volumes by 1.7% on average. Its competing phases and elements may have used any of our builds. Put on one zero, their energies agreed within 0.13 meV per atom in nine of ten, but about one magnetic run in fifty ended in another state."}}, "run_times": {"relaxation_and_ground_state": ["The learned potential PET-MAD, first guess at the structure, which DFT may not use (18 atoms): 14 s on 4 vCPUs (Intel Xeon).", "r²SCAN+rVV10 single point, 2 runs (18 atoms, 24 k-points, spin-polarised): 30 s each on 4 vCPUs (Intel Xeon).", "r²SCAN+rVV10 single point (18 atoms, 120 k-points): 15 s on 16 vCPUs (Intel Xeon).", "r²SCAN+rVV10 relaxation, 2 runs (18 atoms, 7 steps): 9 s (24 k-points) and 10 s (20 k-points) on 16 vCPUs.", "r²SCAN+rVV10 single point with band energies (18 atoms, 24 k-points, bands at 48 k-points): 26 s on 16 vCPUs (Intel Xeon).", "r²SCAN+rVV10 single point with band energies (18 atoms, 24 k-points, bands at 4 k-points): 21 s on 4 vCPUs (Intel Xeon).", "Together these used 22 vCPU-minutes."]}}